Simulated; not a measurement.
{"formula": "Ca2MnRhO6", "space_group": "P2_1/m", "property": "orbital make-up of the electronic states", "method": {"name": "r²SCAN+U (U = 1.7 eV on Mn), with Löwdin's projections of the states", "program": "our DFT code", "known_error": "In our tests on eleven compounds of Cr to Ni, VASP's U, which acts on other orbitals than our DFT code's, gave the d states 1 to 9 points more of the valence edge, in one made the lowest empty state another band's, and moved the d states' centre up by up to 0.4 eV and the anion's p down by up to 0.6 in the five where those were compared, while another choice of orbitals often changes a share by 10 to 60% of itself."}, "notes": ["Our DFT code projects the states on free atoms' orbitals, made orthogonal by Löwdin's method, and our own script averages over energy, so counts and shares are approximate.", "A shell's centre is the mean energy of the middle 80% of its filled states, over all its element's atoms, and its marks are the means around their 10% and 90% points. Its count includes its share of the bonds, so a formally empty shell has one too.", "What a shell has below the lowest energy that is counted, as in the 2s bands of N, O and F, is left out, so its count can be short.", "Energies are from the Fermi level, and states are counted down to −12 eV. A shell may have gaps between its marks, so its centre is a mean and needn't be a level. Weight in a distant band can pull a mark far out, and the centre too.", "The U lowers the filled states of the shell that it acts on and raises the empty ones, so these figures depend on its size.", "Densities of states are of both spins, and are converged to about 5%, except beside narrow peaks and in dips. Those at the Fermi level are averaged over about 0.1 eV, so beside a steep edge they take in its tail.", "The rest of the states lies in shells that aren't named, such as most elements' outer s, or in no orbital, as between the atoms. Most metals' empty p shells aren't projected on, so their neighbours' counts and shares take in part of that weight.", "The empty d shell of Ca is projected on for the shares, and not for the counts.", "The d shell of Ca is wide enough to take in part of the neighbours' states, so its weight at the Fermi level can be too high.", "The remaining notes are on the crystal's structure and ground state.", "r²SCAN+U can choose the wrong magnetic order, or give one to a crystal that really has none."], "caution": "The crystal's structure or ground state is in some doubt; see the notes after the results.", "structure": {"cell": {"a": 5.289, "b": 7.548, "c": 5.442, "beta": 90.07}, "sites": [["Ca", "2e", 0.0191, 0.25, 0.5565], ["Ca", "2e", 0.4909, 0.25, 0.0518], ["Mn", "2a", 0, 0, 0], ["Rh", "2d", 0.5, 0, 0.5], ["O", "2e", 0.597, 0.25, 0.4726], ["O", "2e", 0.918, 0.25, 0.9768], ["O", "4f", 0.1964, 0.0462, 0.29], ["O", "4f", 0.2951, 0.0449, 0.8026]], "relaxed_in": "r²SCAN+U (U = 1.7 eV on Mn)", "starting_structure": "a calculated one from the Open Quantum Materials Database"}, "values": {"filled_shells": {"Mn 3d": {"electrons_per_atom": 4.8, "centre_eV": -4.53, "lower_mark_eV": -6.2, "upper_mark_eV": -1.6}, "Rh 4d": {"electrons_per_atom": 6.9, "centre_eV": -3.6, "lower_mark_eV": -6.4, "upper_mark_eV": -0.4}, "O 2p": {"electrons_per_atom": 5.1, "centre_eV": -3.26, "lower_mark_eV": -6.0, "upper_mark_eV": -1.1}}, "states_at_the_fermi_level_per_eV_per_atom": 0.35, "mean_states_per_eV_per_atom_in_ranges_from_the_fermi_level": {"−1.5 to 0 eV": 0.48, "−0.3 to 0 eV": 0.34, "0 to 0.3 eV": 0.21, "0 to 1.5 eV": 0.16}, "shares_at_the_fermi_level_percent": {"Rh 4d": 48, "O 2p": 45, "Mn 3d": 3, "Ca 3d": 1, "the rest": 3}, "states_at_the_fermi_level_per_eV_per_atom_of_its_element": {"Ca 3d": 0.026, "Mn 3d": 0.092, "Rh 4d": 1.68, "O 2p": 0.26}}, "ground_state": {"method": "r²SCAN+U", "program": "our DFT code", "energy_above_hull_meV_per_atom": 36, "magnetic_order": "ferrimagnetic"}, "notes_on_the_results": {"notes": ["Within 1.5 eV of the Fermi level the density of states, per eV and atom and averaged over about 0.1 eV, is highest (0.99) at the lower end of that range. Within 1.5 eV of the Fermi level it is lowest (0.098) at +0.80 eV.", "The remaining notes are on the crystal's structure and ground state.", "The electrons with a U may settle in several states, and this is the lowest that a search found in this cell.", "The crystal comes out as a metal with its U, which suits insulators: a U favours moments, and an order of charges or orbitals that would open a gap can be missed.", "The ground state leaves out spin–orbit coupling, which is strong on Rh, and can change or remove the moments, and with them the order and any gap."]}, "run_times": {"this_property": ["Our DFT code, r²SCAN+U single point with density of states, 2 runs (20 atoms, 245 k-points, 1,404-point k-mesh for the density of states, spin-polarised): 2.3 to 2.5 min each on 16 vCPUs (AMD EPYC).", "Of these, the runs added for the analysis of the shells (methods run: r²SCAN+U) used 37 vCPU-minutes.", "Of these, the runs added for the analysis of the Fermi level (methods run: r²SCAN+U) used 39 vCPU-minutes.", "A calculation may also rest on runs that weren't added for it."]}}